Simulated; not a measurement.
{"formula": "La2YRh9", "space_group": "R-3m", "property": "band gap", "method": {"name": "HSE06, without phonons or spin–orbit coupling", "program": "dft", "known_error": "In our tests HSE06 closed several narrow gaps, of up to 0.3 eV, and an optical one of 0.75 eV. A zero can also be false where the real crystal has a lower symmetry."}, "structure": {"cell": {"a": 5.266, "c": 26.661}, "sites": [["La", "6c", 0, 0, 0.1383], ["Y", "3a", 0, 0, 0], ["Rh", "3b", 0, 0, 0.5], ["Rh", "6c", 0, 0, 0.3324], ["Rh", "18h", 0.1659, 0.8341, 0.4131]], "relaxed_in": "r²SCAN", "starting_structure": "a calculated one from the Alexandria database"}, "values": {"band_gap_eV": 0.0}, "ground_state": {"method": "r²SCAN", "program": "dft", "energy_above_hull_meV_per_atom": 32, "band_gap_eV": 0.0, "magnetic_order": "none"}, "run_times": {"this_property": ["HSE06 single point with band energies (12 atoms, 75 k-points, bands at 10 k-points): 40 s on 16 vCPUs (AMD EPYC)."]}}